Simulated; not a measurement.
{"formula": "ZrO2", "crystal": "monoclinic ZrO2", "space_group": "P2_1/c", "property": "how much a point defect lowers the lattice thermal conductivity", "of": {"defect": "H on O's site", "site": "4e (0.4302, 0.1654, 0.6567)", "charge": 1, "unpaired_electrons": 0, "guest's_distance_from_that_site_in_r²SCAN_Å": 0.06, "masses_amu": {"H": 1.0, "O": 16.0}, "1e20_per_cm3_as_percent_of_the_atoms": 0.12}, "series": ["Defects on O's site in monoclinic ZrO2, at a charge of +1, as scatterers of heat", "H on O's site in monoclinic ZrO2, at each charge, as a scatterer of heat", "H on O's site in different crystals, at a charge of +1, as a scatterer of heat"], "method": {"programs": "VASP 6.6.1 for the forces, phono3py 4.13 for three-phonon scattering and the Boltzmann equation, FourPhonon 1.3 for four-phonon scattering, and our own scripts for the sum over the three lowest branches, isotope scattering (by Tamura's formula), relaxations, force constants and T-matrix", "steps": ["The defect's spin and starting structure were taken from a separate search of ours in VASP, among several structures. By that search's energies in r²SCAN, set against HSE06's band edges, this is its stable charge for Fermi levels from 0 to 4.62 eV above the valence-band top, in a gap of 5.21 eV.", "It was relaxed in r²SCAN in supercells of 72 and 144 sites, and from r²SCAN's structure in HSE06 and in PBEsol in 72, each at that method's own lattice constants, in a uniform background charge. Its distances and stretching constants are given for the large supercell in r²SCAN, and for the small one in the other two.", "In each of those, force constants were calculated for the guest and its first neighbours, and for any far-moved or spin-bearing atoms and their neighbours, by moves of ±0.02 Å, with symmetry used for equivalent atoms. In r²SCAN's small supercell that was done for the nearest 14 atoms, out to about the second neighbours, and every method takes the outer ones' part from there. HSE06 and PBEsol take the change from the small supercell to the large one from r²SCAN. Further out, to about 9 Å, the change in the force constants comes from the defect's strain and the pure crystal's third-order constants.", "Each phonon's rate of scattering is the T-matrix's, which holds to all orders for one defect in an endless crystal (after Mingo and others, 2010). It's averaged over the defect's orientations, multiplied by the concentration, and added to the phonon's other rates. A rate that is given for a frequency is a weighted mean over the phonons within about 12% of it, each scaled to it as the fourth power (or within about 20% and as the square, for the pure crystal's). So near a sharp resonance it can be far from the rate at that very frequency. Mass and bonds interfere, so their separate parts don't add up to the whole. A resonance here is a frequency at which one scattering channel's phase shift rises through an odd multiple of π/2, where that channel scatters as strongly as it can. It may be sharp or very broad, and is counted only if the shift goes on by at least 0.1π before it falls back. The shifts are found with the crystal's spectrum smoothed over about 0.2% of its highest frequency, so a resonance that needs a sharper feature of that spectrum, such as a flat band's edge, isn't counted. In 200 tests on coarser grids of frequencies and wavevectors, 96% gave the same result within 3%. In the others the lowest resonance moved by up to 60%, or was found on only one grid.", "The pure crystal was relaxed in each method, at 0 K and with no thermal expansion. HSE06's was relaxed in r²SCAN with the hybrid's change in the forces and stress added, as found in a supercell of 72 atoms.", "Its harmonic force constants come from moving each atom by ±0.02 Å, in r²SCAN in a supercell of 144 atoms. HSE06's and PBEsol's are those, plus the method's own difference from r²SCAN in 72 atoms. Each supercell has one k-point, away from Γ, and a cutoff of 420 eV. The dipoles' long-range part has VASP's Born charges in PBEsol, and the electronic permittivity in r²SCAN from our DFT code. It's multiplied by 1.04 in HSE06 and 0.92 in PBEsol, as fitted to their distant force constants.", "Its third- and fourth-order constants were fitted to the forces in small, randomly shaken supercells, in r²SCAN and in PBEsol. HSE06 has no fit of its own. It takes r²SCAN's, with the third order multiplied by 1.03, the ratio of the two methods' cubic forces in one shaken supercell.", "The conductivity is the lattice's alone, with three-phonon, four-phonon and natural isotope scattering, and is a mean over directions unless one is named. Relaxation times were summed over a mesh of 2,197 wavevectors, except in the three lowest branches, which our own script summed over 6,000 distinct ones that crowd towards Γ. There the three- and four-phonon rates are interpolated, with the three-phonon ones near Γ calculated on meshes two and four times as fine. For longer waves than were calculated, both are taken to fall as the square of the frequency. What the full solution of the Boltzmann equation adds to the relaxation times' result was taken from a mesh of 125 wavevectors, and the tunnelling between branches was added."], "known_error": "This method missed our pass mark against measurements at 300 K. For 11 impurities that give few free carriers, r²SCAN's added thermal resistivity is typically off by a factor of 1.6, either way, where the mark was 1.5. The worst three are off by 2.5 to 3, and the conductivity itself typically by 22%. Of 21 pairs of their samples that differ clearly, 15 are in the right order. A twelfth impurity gave no result. No oxide is in that check. It's much worse for dopants that give free carriers. For five in Si, 3C-SiC and GaN, the measured added resistivity is typically four times r²SCAN's, and can be far more, probably because the carriers' own scattering is left out. So these values aren't those of a crystal with that many free carriers. The change in the force constants is cut off beyond the nearest atoms, in every method alike. Against r²SCAN's own forces for a frozen sound wave, on ten dopants, that put the bonds' part of the scattering off by about 10% in the middle of the acoustic band, and by a typical factor of 1.5 (2.7 at worst) at the lowest frequencies tested, either way. Against published calculations of 12 defects, r²SCAN's added resistivity is within 40% for nine. For three shallow dopants it's about two to four times smaller than theirs, which we haven't explained."}, "results": {"r²SCAN": {"mean_conductivity_at_300_K_without_free_carriers_W_per_m_K": {"pure": 10.9, "1e17 per cm³": 10.9, "1e18 per cm³": 10.9, "1e19 per cm³": 10.8, "1e20 per cm³": 10.2, "1e21 per cm³": 7.56}, "defects_per_cm3_that_lower_it_by": {"a tenth": 1.9e+20, "half": "over 1e21"}, "with_1e20_defects_per_cm3": {"fall_at_300_K_percent": 5.8, "added_thermal_resistivity_at_300_K_m_K_per_kW": 5.7, "conductivity_at_300_K_with_part_of_the_scattering_W_per_m_K": {"the change of mass alone": 10.8, "the change of the bonds alone": 10.2}, "other_conductivities_W_per_m_K": {"along a, at 300 K": {"pure": 10.6, "with_defects": 10.0}, "along b, at 300 K": {"pure": 12.6, "with_defects": 11.8}, "across a and b, at 300 K": {"pure": 9.39, "with_defects": 8.86}, "at 200 K": {"pure": 17.6, "with_defects": 15.9}, "at 400 K": {"pure": 8.03, "with_defects": 7.71}, "at 600 K": {"pure": 5.47, "with_defects": 5.35}, "with boundaries that limit free paths to 20 nm, at 300 K": {"pure": 5.2, "with_defects": 4.94}, "with boundaries that limit free paths to 100 nm, at 300 K": {"pure": 7.6, "with_defects": 7.13}, "with boundaries that limit free paths to 1000 nm, at 300 K": {"pure": 9.68, "with_defects": 9.07}}, "below_which_half_of_the_heat_is_carried_by_relaxation_times_at_300_K": {"frequency_THz": {"pure": 2.9}, "free_path_nm": {"pure": 27}}, "mean_scattering_rates_of_phonons_at_300_K_per_ns": {"1.5 THz": {"by_the_defects": 0.65, "by_their_mass_alone": 0.016, "by_their_bonds_alone": 0.63, "in_the_pure_crystal": 55}, "2 THz": {"by_the_defects": 2.1, "by_their_mass_alone": 0.05, "by_their_bonds_alone": 2.0, "in_the_pure_crystal": 85}, "3 THz": {"by_the_defects": 14, "by_their_mass_alone": 0.32, "by_their_bonds_alone": 15, "in_the_pure_crystal": 170}, "4 THz": {"by_the_defects": 39, "by_their_mass_alone": 3.5, "by_their_bonds_alone": 38, "in_the_pure_crystal": 270}, "6 THz": {"by_the_defects": 50, "by_their_mass_alone": 9.7, "by_their_bonds_alone": 68, "in_the_pure_crystal": 480}, "8 THz": {"by_the_defects": 66, "by_their_mass_alone": 24, "by_their_bonds_alone": 84, "in_the_pure_crystal": 680}}}, "lowest_resonance": "none up to 10 THz, below which over 90% of the pure crystal's heat is carried", "the_guest's_neighbours": [{"to": "1 Zr", "distance_Å": 2.12, "stretching_constant_eV_per_Å2": 1.6}, {"to": "1 Zr", "distance_Å": 2.18, "stretching_constant_eV_per_Å2": 0.3}, {"to": "1 Zr", "distance_Å": 2.2, "stretching_constant_eV_per_Å2": 0.2}, {"to": "1 O", "distance_Å": 2.45, "stretching_constant_eV_per_Å2": 1.9}, {"to": "1 O", "distance_Å": 2.48, "stretching_constant_eV_per_Å2": 1.7}], "O's_neighbours_in_the_pure_crystal": [{"to": "1 Zr", "distance_Å": 2.06, "stretching_constant_eV_per_Å2": 6.4}, {"to": "1 Zr", "distance_Å": 2.07, "stretching_constant_eV_per_Å2": 5.7}, {"to": "1 Zr", "distance_Å": 2.16, "stretching_constant_eV_per_Å2": 3.1}, {"to": "1 O", "distance_Å": 2.55, "stretching_constant_eV_per_Å2": 4.5}, {"to": "1 O", "distance_Å": 2.59, "stretching_constant_eV_per_Å2": 4.3}], "principal_stiffnesses_against_moving_that_atom_alone_eV_per_Å2": {"H": [1.9, 4.4, 6.6], "O in the pure crystal": [4.5, 13.3, 23.7]}}, "HSE06": {"mean_conductivity_at_300_K_without_free_carriers_W_per_m_K": {"pure": 10.7, "1e17 per cm³": 10.7, "1e18 per cm³": 10.7, "1e19 per cm³": 10.6, "1e20 per cm³": 10.1, "1e21 per cm³": 7.52}, "defects_per_cm3_that_lower_it_by": {"a tenth": 1.9e+20, "half": "over 1e21"}, "with_1e20_defects_per_cm3": {"fall_at_300_K_percent": 5.7, "added_thermal_resistivity_at_300_K_m_K_per_kW": 5.6, "conductivity_at_300_K_with_part_of_the_scattering_W_per_m_K": {"the change of mass alone": 10.6, "the change of the bonds alone": 10.0}, "other_conductivities_W_per_m_K": {"along a, at 300 K": {"pure": 10.7, "with_defects": 10.1}, "along b, at 300 K": {"pure": 12.0, "with_defects": 11.3}, "across a and b, at 300 K": {"pure": 9.44, "with_defects": 8.92}, "at 200 K": {"pure": 17.5, "with_defects": 15.8}, "at 400 K": {"pure": 7.95, "with_defects": 7.64}, "at 600 K": {"pure": 5.42, "with_defects": 5.3}, "with boundaries that limit free paths to 20 nm, at 300 K": {"pure": 5.15, "with_defects": 4.89}, "with boundaries that limit free paths to 100 nm, at 300 K": {"pure": 7.5, "with_defects": 7.03}, "with boundaries that limit free paths to 1000 nm, at 300 K": {"pure": 9.53, "with_defects": 8.94}}, "below_which_half_of_the_heat_is_carried_by_relaxation_times_at_300_K": {"frequency_THz": {"pure": 2.9}, "free_path_nm": {"pure": 27}}, "mean_scattering_rates_of_phonons_at_300_K_per_ns": {"1.5 THz": {"by_the_defects": 0.59, "by_their_mass_alone": 0.014, "by_their_bonds_alone": 0.57, "in_the_pure_crystal": 54}, "2 THz": {"by_the_defects": 1.9, "by_their_mass_alone": 0.043, "by_their_bonds_alone": 1.9, "in_the_pure_crystal": 86}, "3 THz": {"by_the_defects": 14, "by_their_mass_alone": 0.24, "by_their_bonds_alone": 14, "in_the_pure_crystal": 170}, "4 THz": {"by_the_defects": 40, "by_their_mass_alone": 3.3, "by_their_bonds_alone": 40, "in_the_pure_crystal": 280}, "6 THz": {"by_the_defects": 51, "by_their_mass_alone": 9.2, "by_their_bonds_alone": 68, "in_the_pure_crystal": 490}, "8 THz": {"by_the_defects": 67, "by_their_mass_alone": 22, "by_their_bonds_alone": 86, "in_the_pure_crystal": 690}}}, "lowest_resonance": "none up to 10 THz, below which over 90% of the pure crystal's heat is carried", "the_guest's_neighbours": [{"to": "1 Zr", "distance_Å": 2.12, "stretching_constant_eV_per_Å2": 1.5}, {"to": "1 Zr", "distance_Å": 2.18, "stretching_constant_eV_per_Å2": 0.2}, {"to": "1 Zr", "distance_Å": 2.2, "stretching_constant_eV_per_Å2": 0.3}, {"to": "1 O", "distance_Å": 2.44, "stretching_constant_eV_per_Å2": 1.9}, {"to": "1 O", "distance_Å": 2.47, "stretching_constant_eV_per_Å2": 1.9}], "O's_neighbours_in_the_pure_crystal": [{"to": "1 Zr", "distance_Å": 2.05, "stretching_constant_eV_per_Å2": 6.2}, {"to": "1 Zr", "distance_Å": 2.06, "stretching_constant_eV_per_Å2": 5.4}, {"to": "1 Zr", "distance_Å": 2.15, "stretching_constant_eV_per_Å2": 3.3}, {"to": "1 O", "distance_Å": 2.54, "stretching_constant_eV_per_Å2": 4.7}, {"to": "1 O", "distance_Å": 2.57, "stretching_constant_eV_per_Å2": 4.8}], "principal_stiffnesses_against_moving_that_atom_alone_eV_per_Å2": {"H": [1.9, 4.6, 6.8], "O in the pure crystal": [4.7, 14.0, 24.1]}}, "PBEsol": {"mean_conductivity_at_300_K_without_free_carriers_W_per_m_K": {"pure": 10.8, "1e17 per cm³": 10.8, "1e18 per cm³": 10.8, "1e19 per cm³": 10.8, "1e20 per cm³": 10.2, "1e21 per cm³": 7.66}, "defects_per_cm3_that_lower_it_by": {"a tenth": 2e+20, "half": "over 1e21"}, "with_1e20_defects_per_cm3": {"fall_at_300_K_percent": 5.5, "added_thermal_resistivity_at_300_K_m_K_per_kW": 5.4, "conductivity_at_300_K_with_part_of_the_scattering_W_per_m_K": {"the change of mass alone": 10.8, "the change of the bonds alone": 10.2}, "other_conductivities_W_per_m_K": {"along a, at 300 K": {"pure": 10.4, "with_defects": 9.89}, "along b, at 300 K": {"pure": 12.8, "with_defects": 12.0}, "across a and b, at 300 K": {"pure": 9.34, "with_defects": 8.83}, "at 200 K": {"pure": 17.9, "with_defects": 16.2}, "at 400 K": {"pure": 7.98, "with_defects": 7.68}, "at 600 K": {"pure": 5.42, "with_defects": 5.3}, "with boundaries that limit free paths to 20 nm, at 300 K": {"pure": 5.16, "with_defects": 4.9}, "with boundaries that limit free paths to 100 nm, at 300 K": {"pure": 7.55, "with_defects": 7.09}, "with boundaries that limit free paths to 1000 nm, at 300 K": {"pure": 9.64, "with_defects": 9.06}}, "below_which_half_of_the_heat_is_carried_by_relaxation_times_at_300_K": {"frequency_THz": {"pure": 2.8}, "free_path_nm": {"pure": 28}}, "mean_scattering_rates_of_phonons_at_300_K_per_ns": {"1.5 THz": {"by_the_defects": 0.58, "by_their_mass_alone": 0.016, "by_their_bonds_alone": 0.56, "in_the_pure_crystal": 55}, "2 THz": {"by_the_defects": 1.9, "by_their_mass_alone": 0.051, "by_their_bonds_alone": 1.9, "in_the_pure_crystal": 86}, "3 THz": {"by_the_defects": 13, "by_their_mass_alone": 0.3, "by_their_bonds_alone": 14, "in_the_pure_crystal": 170}, "4 THz": {"by_the_defects": 40, "by_their_mass_alone": 3.6, "by_their_bonds_alone": 40, "in_the_pure_crystal": 270}, "6 THz": {"by_the_defects": 52, "by_their_mass_alone": 11, "by_their_bonds_alone": 64, "in_the_pure_crystal": 480}, "8 THz": {"by_the_defects": 65, "by_their_mass_alone": 25, "by_their_bonds_alone": 80, "in_the_pure_crystal": 710}}}, "lowest_resonance": "none up to 9.6 THz, below which over 90% of the pure crystal's heat is carried", "the_guest's_neighbours": [{"to": "1 Zr", "distance_Å": 2.12, "stretching_constant_eV_per_Å2": 1.7}, {"to": "1 Zr", "distance_Å": 2.18, "stretching_constant_eV_per_Å2": 0.4}, {"to": "1 Zr", "distance_Å": 2.19, "stretching_constant_eV_per_Å2": 0.6}, {"to": "1 O", "distance_Å": 2.44, "stretching_constant_eV_per_Å2": 1.7}, {"to": "1 O", "distance_Å": 2.47, "stretching_constant_eV_per_Å2": 1.6}], "O's_neighbours_in_the_pure_crystal": [{"to": "1 Zr", "distance_Å": 2.05, "stretching_constant_eV_per_Å2": 6.1}, {"to": "1 Zr", "distance_Å": 2.06, "stretching_constant_eV_per_Å2": 5.7}, {"to": "1 Zr", "distance_Å": 2.15, "stretching_constant_eV_per_Å2": 3.3}, {"to": "1 O", "distance_Å": 2.54, "stretching_constant_eV_per_Å2": 4.3}, {"to": "1 O", "distance_Å": 2.58, "stretching_constant_eV_per_Å2": 4.3}], "principal_stiffnesses_against_moving_that_atom_alone_eV_per_Å2": {"H": [1.7, 4.3, 6.5], "O in the pure crystal": [4.2, 12.8, 23.3]}}}, "agreement": "At 300 K, 1e20 of these defects per cm³ lower the mean conductivity by 5.8% in r²SCAN, 5.7% in HSE06 and 5.5% in PBEsol. So the methods agree closely on the added resistivity, whose largest value is 1.05 times the smallest. Beside that of the O that it replaces, the guest's mean stiffness is 69% lower in r²SCAN, 69% lower in HSE06 and 69% lower in PBEsol. In every method the change of the bonds alone scatters more than that of mass. None of them has a resonance in the range that was searched.", "structure": {"host": {"cell_in_Å": {"r²SCAN": {"a": 5.153, "b": 5.229, "c": 5.327, "β": 99.356}, "HSE06": {"a": 5.146, "b": 5.204, "c": 5.318, "β": 99.431}, "PBEsol": {"a": 5.128, "b": 5.215, "c": 5.293, "β": 99.557}}, "sites_in_r²SCAN": [["Zr", "4e", 0.2237, 0.0419, 0.2903], ["O", "4e", 0.0506, 0.7425, 0.5215], ["O", "4e", 0.4302, 0.1654, 0.6567]], "starting_structure": "a measured one from the Crystallography Open Database"}, "the_guest's_place_in_r²SCAN_as_fractions_of_the_cell": [0.438, 0.165, 0.65], "nearby_atoms_in_r²SCAN_in_Å_from_the_guest_with_x_along_a_and_y_in_the_plane_of_a_and_b": [["H", 0.0, 0.0, 0.0], ["Zr", 1.77, -1.12, 0.32], ["Zr", -1.27, 1.6, 0.77], ["Zr", -0.81, -0.68, -1.93], ["O", -2.24, 0.49, -0.86], ["O", 0.93, -1.7, -1.55], ["O", 0.37, 0.88, -2.54], ["O", -0.44, 0.81, 2.57], ["O", 0.52, 2.55, 0.96], ["O", 0.48, -2.52, 1.04], ["O", 2.35, 0.39, 1.71], ["O", 2.77, 0.47, -0.9], ["O", -1.87, -2.19, -0.67], ["O", -2.81, 0.41, 1.73]]}, "notes": {"on all the methods": ["These values are for this defect alone, spread at random, with no clusters or precipitates. The higher concentrations may be far more than the crystal can dissolve.", "A charged defect comes with free carriers or with other defects that balance its charge, and their own scattering is left out, as is any heat that carriers conduct. For a shallow dopant, the free carriers can scatter more than the dopant does.", "The charge's pull on the ions is included only within the supercell. In 16 tests in r²SCAN, carrying it on to 11 Å by Coulomb's law typically raised the added resistivity by about 10% (from −4 to +21%), so it's probably a little low here, unless other charges screen that pull. The rates at the lowest frequencies typically rose by half, and at most nearly threefold, while some others fell. In 56 more tests it moved the lowest resonance by over 10% in about a tenth, and at most by a factor of two.", "Spin–orbit coupling is left out.", "In r²SCAN, the added resistivity at 1e20 per cm³ changes by 1.2% without the finest mesh of wavevectors, by relaxation times, and by 2.2% if the second neighbours' own force constants come from the strain alone.", "One of the pure crystal's shear moduli can be found from its long waves in two ways, which elasticity requires to agree. As speeds of sound, they differ by 9% in r²SCAN, probably from errors in the supercell's most distant force constants. ", "The fit of r²SCAN's third-order constants leaves 11% of the cubic forces unexplained, against 3 to 6% in most of our crystals, so the pure crystal's scattering is less sure.", "The pure crystal's own force constants and scattering rates were calculated once beforehand, in 842 core-hours, which the runs below leave out.", "VASP prints its BRMIX warning once in a charged cell's first, rough run, since that starts from neutral atoms' density. That one is harmless."]}, "run_times": ["r²SCAN relaxation in VASP (72 atoms): 515 s on 16 vCPUs (AMD EPYC).", "r²SCAN force constants in VASP, 3 runs (72 atoms): 1,578 to 2,006 s each on 16 vCPUs (AMD EPYC, Intel Xeon).", "the change in the force constants, and the supercell's stability, 4 runs: 1 to 2 s each on 4 vCPUs (AMD EPYC, Intel Xeon).", "r²SCAN relaxation in VASP (144 atoms): 751 s on 32 vCPUs (Intel Xeon).", "r²SCAN force constants in VASP, 6 runs (144 atoms): 1,036 to 2,448 s each on 32 vCPUs (AMD EPYC, Intel Xeon).", "the T-matrix, and the Boltzmann equation in phono3py, 3 runs: 174 to 201 s each on 16 vCPUs (AMD EPYC, Intel Xeon).", "the scattering's phase shifts, for any resonances, 3 runs: 60 to 80 s each on 16 vCPUs (AMD EPYC, Intel Xeon).", "HSE06 relaxation in VASP (72 atoms): 779 s on 32 vCPUs (Intel Xeon).", "HSE06 force constants in VASP, 3 runs (72 atoms): 2,027 to 2,392 s each on 32 vCPUs (AMD EPYC, Intel Xeon).", "PBEsol relaxation in VASP (72 atoms): 169 s on 16 vCPUs (Intel Xeon).", "PBEsol force constants in VASP (72 atoms): 1,046 s on 16 vCPUs (Intel Xeon)."]}